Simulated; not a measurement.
{"defect": "a dangling bond on Ga, backed by three N", "passivant": "F", "place": "0.7 Å into the GaN from interface 1, the Ga face, (0001), of GaN under SiO₂", "stack": "SiO₂ on the polar faces of GaN", "series": ["one dangling bond's passivants (at H155, a dangling bond on Ga, backed by three N) in a stack of SiO₂ on the polar faces of GaN, by the passivant", "F on the dangling bonds in a stack of SiO₂ on the polar faces of GaN"], "model": "The clean cell has 266 atoms and is 11.5 × 11.5 Å in the plane. It repeats 12 Å of GaN and 13 Å of amorphous SiO₂, with no vacuum. In the plane the GaN has r²SCAN's lattice constant (a = 3.184 Å). The film is one small, fully bonded network of about 2.3 g/cm³, which stands in for the glass. Interface 1 has 12 Ga–O bonds to the film. Interface 2 has seven N–Si and four N–Ga bonds to the film, with four Ga atoms in the film beside it. Both faces' bonding was chosen by counting electrons, to fill every bond and to offset the crystal's polarisation. The cell has one threefold Ga atom and three threefold O atoms. The cell is one of 48 networks that were annealed by switching bonds under a model of springs, with six H atoms on chosen sorts of site. The learned potential PET-MAD relaxed the lowest, and r²SCAN chose among eight for a low energy, a clean gap, a small field in the channel and a usual density. The cell was aged until 47 anneals and pushes with PET-MAD proposed nothing that r²SCAN put 0.01 eV lower. r²SCAN then relaxed its atoms and its period. A real interface has many local structures, and this is only one.", "method": "Plane-wave PAW DFT in our DFT code, with waves that fade out about a cutoff of 510 eV and end at 561, the one k-point (¼, ¼, ¼) and 0.01 eV of Gaussian smearing. The meta-GGA r²SCAN and the screened hybrid HSE06 each relaxed all the atoms, at a fixed lattice. The learned potential PET-MAD, which knows no charge, relaxed 12 starts of the bare defect and 40 with the passivant, and proposed their forms. Rough neutral single points, and then the relaxed states' orbitals, suggested which charges could be stable with the Fermi level between about -1.0 and 4.8 eV on HSE06's scale below. No charge past ±4 was tried, nor past ±2 in a cell that differs from the clean one only by an O atom or an added H. r²SCAN relaxed the likeliest forms, and any that were built by rule, with the charge +1, 0 or −1 when bare and +2, +1 or 0 with the passivant. In each charge that the passivated one held, it also relaxed any new form among the lowest two that another learned potential found from those forms and 32 or more distortions. For the passivated defect that search had two rounds, whose starts and forms are counted together, repeats included. The second had more and other distortions, and handed up to twice as many forms to r²SCAN. HSE06 relaxed the lowest of them, and further starts. Each charge's lowest state was then solved again with a free spin and a search for lower electronic states. A charge counts only if it stays at the defect, and its periodic images are removed by this study's own solution of Komsa and Pasquarello's model for layered dielectrics. The single points are only of the charges that HSE06 holds. So small a cell can't show a shallow level. A layer's band edges are calculated apart, in the same functional on a k-mesh, and lined up by the potential at its inner atoms. They are the bulk material's, and lack a thin layer's confinement, though a monolayer's are those of the lone sheet. A crystal's have r²SCAN's shift from spin–orbit coupling, which nothing else has, and a glass's lie in the tails of its bands. No energy has vibrations or temperature.", "known_errors": "Against 10 measured activation energies of H₂'s reaction with dangling bonds and of the H's loss, with zero-point terms, HSE06 was 0.35 eV off on average (16% of their size). That missed our marks, but beat predicting no change between like cases. The others' mean misses were: HISS 0.36 eV (17%), r²SCAN 0.39 eV (18%). At the Si and Ge of a channel, its barriers counted from H₂ in the gas were on average 0.33 eV too low (21%), and its energies to free an H atom 0.48 eV too high (18%). Some of the measured barriers count from H₂ dissolved in the oxide, which could move that first error by 0.1 eV (6%) either way. Those are all in Si, SiGe, SiC or SiO₂, and no other material's, passivant's or step's energy was checked. r²SCAN's anharmonic X–H stretches were on average 2.6% from 12 measured ones, some of them on free surfaces. That failed our check, as it did no better between like cases than predicting no change. Against 10 measured levels of dangling bonds at Si and SiC under SiO₂, HSE06 was 0.58 eV off on average (28% of the gap). That failed our check, as it did no better between like cases than predicting no change. On Si its +1/0 levels were on average 0.31 eV too low (28%), and its 0/−1 levels 0.13 eV too high (12%). On SiC those of a C adatom over a second-layer C, which may not be the measured centre, were 2.01 eV too high (62%). On the hollow site, which was tried afterwards, its +1/0 level was 0.43 eV too low (13%), and its 0/−1 level 0.92 eV too high (28%). Against 46 measured levels of main-group defects in bulk crystals, placed in the middle of such stacks' channels, HSE06 gave a value for 43, and was 0.13 eV off on average (7% of the gap). That missed our marks, but beat predicting no change between like cases. Against 24 measured levels of transition metals placed likewise, HSE06 was 0.18 eV off on average (13% of the gap). That passed our check. Against 9 measured levels in insulators, which are less surely assigned, HSE06 gave a value for 7, and was 0.54 eV off on average (8% of the insulator's calculated gap), mostly too low. That missed our marks, but beat predicting no change between like cases. Against 36 measured valence offsets at insulators, HSE06 was 0.73 eV off on average (36% of their size), mostly too low. That missed our marks, but beat predicting no change between like cases. HSE06's isotropic hyperfine couplings were a median of 22% from 9 measured ones. That missed our marks, but beat predicting no change between like cases. This stack's HSE06 barrier for holes from GaN into amorphous SiO₂, at its (0001) face, is 1.16 eV (53%) under the median of 4 laboratories' measurements, which span 1.4 eV. This stack's HSE06 barrier for holes from GaN into amorphous SiO₂, at its (000-1) face, is 1.60 eV (60%) under the median of 2 laboratories' measurements, which span 1.1 eV. This stack's HSE06 barrier for electrons from GaN into amorphous SiO₂, at its (0001) face, is 0.31 eV (11%) over one laboratory's measurement. This stack's HSE06 barrier for electrons from GaN into amorphous SiO₂, at its (000-1) face, is 1.10 eV (52%) over one laboratory's measurement. A 4×4 k-mesh moved r²SCAN's formation energies of seven defects by up to 0.03 eV (about 1%) in a stack on Si that is 12 Å wide, and a Si vacancy's by 0.18 eV (about 5%) in one of 11 Å. The search for forms had one round unless the method says two, and it can miss a lower one, above all in a glass. After one round, a harder search put some charge over 0.1 eV lower in r²SCAN in 18 of 70 random defects, by 0.55 eV on average (19% of those formation energies) and up to 1.3. After two, a third round did so in 8 of 50 others, by 0.47 eV on average (23% of those formation energies) and up to 1.0. A state with fewer than two unpaired electrons had our DFT code's light search for lower electronic states, and its standard one lowered none of 180 such states. In 139 defects, VASP's r²SCAN levels on the same structures differed by 0.02 eV on average (0.8% of the first layer's HSE06 gap). In 73 cases drawn at random, a wider search from another seed found a passivated form over 0.1 eV lower in r²SCAN for 21, by up to 3.44 eV (74% of its binding energy). In 69 cases, VASP's r²SCAN binding energy on the same structures differed by 0.03 eV on average (0.5%).", "notes": ["The stack was built round an H atom at this site, so a larger passivant may have less room than one that was there as the insulator grew.", "In each charge the search preferred forms in which the passivant stays as a cap on that atom. One with other bonds can be lower.", "The lone interstitial: In HSE06's charge −1 it brings the new bonds Ga53–F267, Ga56–F267 and Ga58–F267. Charge +4 and +3 is lower in part of the gap, with holes in a new bond between two of the stack's anions beside the F.", "Bare: At a level outside the gap of GaN, one of the two charges would in time give its carrier to those bands. It stays at the defect here, since this thin cell's gap is wider or its own atoms hold it.", "With the passivant: Other charges were tried only in r²SCAN, which gave none that HSE06 took up. This cell can't show a shallow level.", "With the passivant: The defect may have further levels in its own layer's wider gap, since a charge whose orbital lies in the bands of GaN can't be kept on it here."], "conventions": "Edges, levels and orbitals count from each functional's own valence edge of GaN, where that layer comes nearest to the bare defect, though a lone interstitial inside that layer counts from the edge at its own place. A built-in field makes that edge vary with depth, which moves any energy that changes the charge. A binding energy is what it takes to remove the passivant, and a reaction energy is negative where passivation gives energy off. An energy at an edge or at mid-gap has the Fermi level there in GaN, and each defect in its lowest held charge. Atoms keep their numbers in the clean stack, added ones follow those, and z runs across the layers. Each near atom is at its periodic image nearest the defect, so a bond may cross the cell's edge. An IAO charge is an atom's charge in our DFT code's intrinsic atomic orbitals.", "band_edges_eV": {"HSE06": {"GaN": {"valence": 0.0, "conduction": 3.21}, "amorphous SiO₂": {"valence": -1.03, "conduction": 6.44}}, "HISS": {"GaN": {"valence": 0.0, "conduction": 4.06}, "amorphous SiO₂": {"valence": -1.33, "conduction": 7.21}}, "TASK": {"GaN": {"valence": 0.0, "conduction": 3.11}, "amorphous SiO₂": {"valence": -0.91, "conduction": 7.58}}, "r²SCAN": {"GaN": {"valence": 0.0, "conduction": 2.36}, "amorphous SiO₂": {"valence": -0.76, "conduction": 5.6}}, "G₀W₀ from HSE06, in the bulk crystal, on HSE06's scale, with no like correction to the defect's levels": {"known_error": "G₀W₀'s edges aren't shown to be better than the hybrids'. It has no vertex terms or vibrations, its gap of Si is 1.41 eV, or 26% over the 1.12 measured at room temperature, and a start from r²SCAN made seven crystals' gaps 6 to 15% narrower.", "GaN": {"valence": -0.8, "conduction": 3.11}}}, "binding_energy_eV": {"against a free F atom": {"with both in charge 0": {"HSE06": 5.21, "HISS": 5.39, "r²SCAN": 5.4}, "at the valence edge": {"HSE06": 2.2, "HISS": 1.91, "r²SCAN": 3.09}, "at mid-gap": {"HSE06": 3.81, "HISS": 3.94, "r²SCAN": 4.27}, "at the conduction edge": {"HSE06": 5.21, "HISS": 5.39, "r²SCAN": 5.4}}, "against interstitial F, as found at one place 4.9 Å into the GaN": {"at the valence edge, with that as the fluoride ion": {"HSE06": 3.51, "r²SCAN": 3.44}, "at mid-gap, with that as the fluoride ion": {"HSE06": 3.51, "r²SCAN": 3.44}, "at the conduction edge, with that as the fluoride ion": {"HSE06": 3.3, "r²SCAN": 3.39}, "at the valence edge, with that in its lowest charge, which in HSE06 is +4": {"HSE06": -0.27, "r²SCAN": 1.96}}}, "reaction_energy_at_mid-gap_eV": {"exchanging atoms with F₂ molecules": {"HSE06": -3.03, "HISS": -3.29, "r²SCAN": -3.42}, "from HF, giving off 1/2 H₂": {"HSE06": -0.13, "HISS": -0.25, "r²SCAN": -0.6}}, "effect on the gap of GaN": {"bare, it has a deep level in the gap; with the passivant, it is neutral across the gap": ["HSE06", "HISS", "r²SCAN"]}, "lowest_held_charges_as_the_Fermi_level_rises_through_that_gap": {"bare": {"HSE06": ["+1", "0"], "HISS": ["+1", "0"], "TASK": ["+1", "0"], "r²SCAN": ["+1", "0"]}, "passivated": {"HSE06": ["0"], "HISS": ["0"], "r²SCAN": ["0"]}}, "charge_transition_levels_eV": {"bare": {"+1/0": {"HSE06": 3.0, "HISS": 3.48, "TASK": 2.44, "r²SCAN": 2.31}, "0/−1": {"HSE06": 3.76, "HISS": 4.41, "TASK": 3.53, "r²SCAN": 3.07}}, "passivated": "No deep level was found."}, "agreement_of_the_functionals": {"spread_of_the_binding_energy_at_mid-gap": "0.46 eV, or 12% of HSE06's binding energy", "all_give_the_reaction_with_the_elements_one_sign": true, "all_give_one_effect_on_the_gap": true}, "bare_at_mid-gap_in_HSE06": [{"charge": "+1", "net_spin_moment_mu_B": 0, "atoms": [{"atom": "Ga141", "bonds_angstrom": {"N125": 1.851, "N123": 1.861, "N126": 1.874}, "bond_angles_degrees": [115.2, 116.8, 118.6], "iao_charge": 0.98, "iao_charge_in_the_clean_stack": 0.65}], "largest_move_of_a_host_atom_angstrom": {"within 5 Å": 0.41, "beyond": 0.13}, "included_correction_for_periodic_images_eV": 0.12}], "passivated_in_HSE06": [{"charge": "0", "net_spin_moment_mu_B": 0, "atoms": [{"atom": "F267", "bonds_angstrom": {"Ga141": 1.76}, "iao_charge": -0.53}, {"atom": "Ga141", "bonds_angstrom": {"F267": 1.76, "N125": 1.905, "N123": 1.922, "N126": 1.941}, "bond_angles_degrees": [103.0, 109.6, 110.1, 110.2, 111.3, 112.4], "iao_charge": 1.0, "iao_charge_in_the_clean_stack": 0.65}], "new_bonds_angstrom": {"Ga141–F267": 1.76}, "largest_move_of_a_host_atom_angstrom": {"within 5 Å": 0.17, "beyond": 0.04}, "included_correction_for_periodic_images_eV": 0.0, "near_atoms_angstrom": {"Ga141": [0.14, 0.07, -0.87], "F267": [-0.14, -0.07, 0.87], "N123": [-1.55, -0.42, -1.62], "N125": [1.48, -1.19, -1.39], "N126": [0.62, 1.87, -1.4], "O152": [-2.67, -0.89, 0.54], "Ga149": [-2.9, 0.65, -0.79], "O154": [-0.21, 2.85, 1.17], "Ga148": [-2.14, -2.1, -0.87], "O219": [1.5, 1.18, 2.5], "Ga138": [0.96, -2.95, -0.68], "Ga142": [-0.66, 3.1, -0.55], "Ga143": [3.16, -0.67, -0.51], "H156": [0.99, -3.01, 0.85], "O259": [1.11, -1.46, 2.9], "Si197": [2.2, -0.26, 2.66], "Ga110": [1.47, -1.18, -3.32], "Ga111": [0.58, 1.86, -3.36], "N96": [0.17, 0.1, -4.04]}}], "higher_forms_with_the_passivant": {"charge 0": {"HSE06": [{"eV_higher": 0.06, "net_spin_moment_mu_B": 0, "new_bonds_angstrom": {"Ga141–F267": 1.9, "Ga149–F267": 2.15}}], "r²SCAN": [{"eV_higher": 0.04, "net_spin_moment_mu_B": 0, "new_bonds_angstrom": {"Ga141–F267": 1.92, "Ga149–F267": 2.13}}]}}, "charges_tried_and_not_held_with_the_passivant": {"r²SCAN": {"+2": "a hole lay in the stack's own filled states, wholly or in part", "+1": "a hole lay in the stack's own filled states, wholly or in part"}}, "run_times": ["r²SCAN relaxation in our DFT code, 48 runs (265 to 267 atoms): 59 to 3,384 s each on 16 vCPUs (AMD EPYC, AMD EPYC 9755, Intel Xeon, Intel Xeon Platinum 8259CL).", "search of the defect's forms with the learned potential PET-MAD, 5 runs (265 to 267 atoms): 135 to 379 s each on 16 vCPUs (AMD EPYC, Intel Xeon).", "r²SCAN single point with a search for lower states in our DFT code, 11 runs (265 to 267 atoms): 127 to 1,254 s each on 16 vCPUs (AMD EPYC, Intel Xeon).", "r²SCAN rough single points on the proposed forms in our DFT code, 10 runs (265 to 267 atoms): 28 to 389 s each on 16 vCPUs (AMD EPYC, AMD EPYC 9755, AMD EPYC 9R45, Intel Xeon, Intel Xeon 6975P-C).", "HSE06 relaxation in our DFT code, 6 runs (266 to 267 atoms): 371 to 1,102 s each on 16 vCPUs (AMD EPYC, Intel Xeon).", "HSE06 single point with a search for lower states in our DFT code, 4 runs (265 to 266 atoms): 37 to 43 s each on one H200.", "HSE06 relaxation in our DFT code, 3 runs (265 atoms): 15 to 24 s each on one H200.", "HISS single point with a search for lower states in our DFT code, 4 runs (265 to 266 atoms): 54 to 93 s each on one H200.", "TASK single point with a search for lower states in our DFT code, 4 runs (265 to 266 atoms): 142 to 453 s each on 16 vCPUs (AMD EPYC).", "relaxations with a learned potential, and not DFT, 11 runs (266 to 267 atoms): 5 to 19 s each on one shared H100.", "HSE06 single point with a search for lower states in our DFT code, 7 runs (266 to 267 atoms): 670 to 5,509 s each on 32 vCPUs (AMD EPYC, Intel Xeon).", "HISS single point with a search for lower states in our DFT code (266 atoms): 1,082 s on 32 vCPUs (AMD EPYC).", "HSE06 relaxation in our DFT code, 7 runs (267 atoms): 374 to 1,302 s each on 32 vCPUs (AMD EPYC, Intel Xeon).", "r²SCAN relaxation in our DFT code (266 atoms): 17 s on one H100."]}